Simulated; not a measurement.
{"formula": "YMg2Pt4Al", "space_group": "R-3m", "property": "optical response and colour of a metal", "method": {"name": "r²SCAN", "program": "dft", "known_error": "In our tests on 21 metals, its reflectance near 633 nm missed the measured one by 4 percentage points in the median, but by 19 to 28 in copper, TiN and AuAl₂, and in an earlier test by 38 in VN."}, "notes": ["The spectrum is that of independent particles, without local fields or spin–orbit coupling. The free electrons' damping isn't calculated, but taken as 0.1 eV. The transitions between bands are smeared by 0.1 eV, and their lifetimes, which would smooth peaks and dips, are left out.", "A reflectance is a flat surface's at normal incidence, and the colour is that of its mirror reflection in daylight. They and ε are means over polarisations. The film is free-standing and has that mean ε, and the sunlight is AM1.5G. The sphere is far smaller than the wavelength, and a value for a range is a mean over photon energy.", "The lowest plasmon is taken as the first energy at which ε₁ rises through zero with an ε₂ under 2, or under 5 if that zero is sharp. The strongest peak of energy loss can lie far higher. Over 8 eV ε₁ often grazes zero, so the plasmon can be many eV wide, and another zero could have counted. Its energy hasn't been tested against measurement."], "values": {"unscreened_plasma_energy_of_free_electrons_eV": 5.44, "least_unscreened_plasma_energy_over_polarisations_eV": 4.49, "polarisation_of_plasmon_and_onset": "across c", "lowest_plasmon_eV": 15.06, "interband_onset_eV": null, "reflectance_percent": {"450 nm": 56, "550 nm": 64, "633 nm": 72, "650 nm": 72}, "permittivity_at_633_nm": {"ε1": -14, "ε2": 15}, "interband_ε2": {"0.5 eV": 69, "0.75 eV": 69, "1 eV": 45, "1.25 eV": 31, "1.5 eV": 26, "2 eV": 13, "3 eV": 7.1, "5 eV": 6.0}, "plasmonic_quality_−ε1/ε2_at_633_nm": 0.93, "colour_CIELAB": {"L*": 85, "a*": 1, "b*": 9, "C*": 9}, "sunlight_absorbed_by_an_opaque_piece_percent": 30, "daylight_through_a_10_nm_film_percent": 31, "width_of_hyperbolic_range_eV": 0.0, "absorption_of_a_small_sphere_in_water_um2_per_um3": {"400 to 700 nm": 24, "700 to 1350 nm": 3.5}, "mean_interband_ε2_from_800_to_2500_nm": 48}, "structure": {"cell": {"a": 4.462, "c": 23.65}, "sites": [["Y", "3a", 0, 0, 0], ["Mg", "6c", 0, 0, 0.2457], ["Pt", "6c", 0, 0, 0.1316], ["Pt", "6c", 0, 0, 0.3952], ["Al", "3b", 0, 0, 0.5]], "relaxed_in": "r²SCAN", "starting_structure": "a calculated one from the Alexandria database"}, "ground_state": {"method": "r²SCAN", "program": "dft", "energy_above_hull_meV_per_atom": 79, "magnetic_order": "none"}, "notes_on_the_results": {"notes": ["The free electrons' plasma energy is 5.44 eV (5.9 across c and 4.5 along c). The plasmon is given for light polarised across c, where the crystal conducts best. That polarisation's ε₁ first rises through zero at 3.15 eV, but with an ε₂ of 7.2 that is too damped to count as a plasmon. The lowest zero that is sharp, or has little loss, is the plasmon at 15.06 eV.", "For light polarised across c, the ε₂ of the transitions between bands is already over 1 at 0.3 eV, the lowest energy that is looked at, so no onset is given. A clear window, in which it stays under 1 just above the plasmon, is looked for only where the plasmon lies under 5 eV.", "The absorption of a small sphere of it in water has no strong, clear peak between 0.5 and 5 eV, but rises to 71 μm² per μm³ by 5 eV. The sphere's plasmon needs ε₁ near −3.5 and a small ε₂.", "From 5.14 eV to 6.35 eV, ε₁ is negative for one polarisation and positive for another, and that is the widest of several such stretches. But to count as hyperbolic it has to be larger in size than ε₂ in both, and no such range is 0.05 eV wide. Within that stretch it comes nearest at 5.87 eV, where ε is −0.77 + 4.5i across c and 0.80 + 4.5i along c."]}, "run_times": {"this_property": ["r²SCAN single point with independent-particle optics (8 atoms, 500 k-points, 121 bands, k·p interpolation between the k-points): 73 s on 4 vCPUs (AMD EPYC)."]}}